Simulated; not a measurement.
{"formula": "Ba3Sb2P", "space_group": "P-62m", "property": "lattice thermal conductivity", "of": {"temperature_K": 600}, "method": {"name": "the phonons' Boltzmann equation with three-phonon, four-phonon and isotope scattering, and wave-like tunnelling between branches, on forces from r²SCAN+rVV10", "program": "The DFT code, phono3py 4.13 and FourPhonon 1.3, with our own scripts for the force constants", "known_error": "In our tests near 300 K, some in PBEsol, crystals that were too anharmonic for this method or had imaginary modes came out at 0.3 to 4 times the measured value."}, "notes": ["The crystal is taken as perfectly ordered, and any mixing of its elements on one kind of site, as in a solid solution, would usually lower the conductivity, and greatly if their masses differ widely.", "An element's sites are numbered in the order in which the structure lists them.", "Wavevectors q are in the reciprocal axes of the conventional cell.", "The values leave out spin–orbit coupling.", "The remaining notes are on the crystal's structure and ground state.", "Without spin–orbit coupling, a narrow gap in r²SCAN+rVV10 of a compound of Sb, Te, Hg or Tl can be too wide as well as too narrow.", "With spin–orbit coupling a gap in r²SCAN+rVV10 is usually too narrow, so it needn't be nearer the real one than the gap without."], "caution": "Some of these results are doubtful; see the notes after them.", "values": {"conductivity_W_per_m_K": null}, "structure": {"cell": {"a": 8.974, "c": 6.753}, "sites": [["Ba", "3f", 0.2897, 0, 0], ["Ba", "3g", 0.6623, 0, 0.5], ["Sb", "4h", "1/3", "2/3", 0.2134], ["P", "2e", 0, 0, 0.3303]], "relaxed_in": "r²SCAN+rVV10", "starting_structure": "a calculated one from the Open Quantum Materials Database"}, "ground_state": {"method": "r²SCAN+rVV10", "program": "dft", "energy_above_hull_meV_per_atom": 28, "magnetic_order": "none"}, "notes_on_the_results": {"notes": ["The conductivity isn't settled, since in displacements as large as thermal motion's at 600 K the cubic forces are 32.9% of the harmonic ones, and we trust force constants of the lattice at rest only up to 30%. Its phonons' widths are on average 5.9% of their frequencies. The fitted force constants give no imaginary phonon.", "The solution itself came to 0.97 W/(m K), as a mean over directions. That and the figures below may be far off, and count as no values. In our tests, crystals that were too anharmonic mostly came out at 0.4 to 0.9 times their measured conductivities, but CuI at 4 times. The force constants were fitted to the forces in 90 randomly displaced supercells, with Born charges found by perturbation theory with r²SCAN.", "By direction, the solution came to 0.90 W/(m K) in the plane of a and b, and 1.13 along c.", "The heat capacity is 1.05 MJ/(m³ K). In displacements as large as classical thermal motion's, the cubic forces are 33% of the harmonic ones. The strongest bonds set that figure, which says little of a loosely held atom. Over all the modes, most of which carry little heat, the phonons' widths are on average 5.9% of their frequencies, and would be 3.0% without four-phonon scattering. Four-phonon collisions make 10% of the scattering of those that carry the heat.", "Half of the heat is carried by phonons below 33 cm⁻¹, and nine tenths below 84, in a spectrum that reaches 373 and whose widest gap runs from 202 to 372. Half is carried by free paths of over 14 nm, in modes that hold 1.5% of the heat capacity. Half is carried by phonons that are faster than 1.7 km/s, and half by those that live longer than 7.0 ps. These medians follow whichever modes still carry the heat, so more scattering can raise them.", "By frequency, in steps of 10 cm⁻¹ from zero, the shares of the heat are 5, 23, 17, 15, 13, 9, 4, 4, 3 and 3%, with 5% above 100. By branch, counted from the lowest at each wavevector, the first 6 carry 28, 15, 26, 5, 3 and 2%, and the other 30 together 21%.", "These are the 8 modes with the largest shares of the heat on this mesh of 891 wavevectors, each with its number of equivalent wavevectors, its frequency, speed and lifetime, and their joint share: branch 3 at q = (1/9, 0, 0), ×6, 16 cm⁻¹, 3.2 km/s, 43 ps, 5.8%; branch 1 at q = (1/9, 0, 1/11), ×12, 11 cm⁻¹, 1.7 km/s, 75 ps, 4.8%; branch 1 at q = (1/9, 0, 0), ×6, 8 cm⁻¹, 1.7 km/s, 100 ps, 3.6%; branch 3 at q = (1/9, 0, 1/11), ×12, 23 cm⁻¹, 3.4 km/s, 9.5 ps, 2.4%; branch 3 at q = (0, 0, 1/11), ×2, 15 cm⁻¹, 3.3 km/s, 44 ps, 2.1%; branch 2 at q = (1/9, 0, 1/11), ×12, 12 cm⁻¹, 1.9 km/s, 24 ps, 2.0%; branch 3 at q = (1/9, 1/9, 0), ×6, 27 cm⁻¹, 3.2 km/s, 20 ps, 1.9%; branch 2 at q = (1/9, 0, 0), ×6, 10 cm⁻¹, 2.1 km/s, 28 ps, 1.5%. The modes nearest Γ also stand for the longer waves that the mesh misses, so their shares, and those of the lowest frequencies, depend on the mesh.", "It would be 11% higher without four-phonon scattering, the same with one isotope of each element, and the same by relaxation times. Tunnelling between modes gives 14% of it, or 0.13 W/(m K), which is left out of the shares of the heat above. Our own correction for the longest sound waves, which phono3py's mesh samples poorly, gives 9% of the conductivity. In grains of 100 nm, whose walls scatter every phonon, it is 0.79 W/(m K), or 81% as much. That includes 0.13 W/(m K) of tunnelling, which was calculated again with the walls' scattering added to the modes' widths. Of the heat in those grains, tunnelling aside, half is carried below 40 cm⁻¹ and nine tenths below 90, and the lowest three branches carry 61%. With tunnelling, the conductivity within such a grain is 0.70 W/(m K) along a, 0.70 along b and 0.96 along c. Tunnelling isn't calculated again for the mean values without four-phonon scattering and with one isotope of each element, but is held at 0.13 W/(m K).", "By the fitted force constants, the lowest optical mode at Γ is 57 cm⁻¹, with 62% of its kinetic energy on Ba (44% on Ba1 and 17% on Ba2) and 38% on Sb; and the lowest mode of the waves that double the cell, at M, is 35 cm⁻¹, moving the atoms mostly perpendicular to c, with 50% of its kinetic energy on Ba (27% on Ba1 and 23% on Ba2) and 49% on Sb. Under 40 cm⁻¹ the fit can be off by tens of cm⁻¹, and can hide a weak instability. A mode can be low because its atoms are heavy, so these shares needn't show which atom is held most loosely.", "At 600 K its phonons are strongly damped. Heat then also shifts their frequencies, which is left out, and can change the value by a third or more.", "A separate calculation of its harmonic spectrum, by frozen waves, found no imaginary mode at its own wavevectors."]}, "run_times": {"this_property": ["Drawing of randomly displaced supercells: 1 s on 4 vCPUs (AMD EPYC).", "r²SCAN+rVV10 single point, 94 runs: from 8 s (36 atoms, 4 k-points) to 34 s (60 atoms, 9 k-points) on 16 vCPUs (AMD EPYC), summing to 23 min.", "r²SCAN DFPT permittivity and Born charges with their ground state (12 atoms, 80 k-points, 441-point k-mesh for the density and further k-points of its own for the field's response): 3.0 min on 16 vCPUs (AMD EPYC).", "phono3py and FourPhonon, phonon Boltzmann transport with three-phonon scattering and randomly sampled four-phonon processes, after a fit of force constants to given forces (12 atoms, 891 three-phonon q-points): 4.3 min on 16 vCPUs (AMD EPYC).", "Together these used 8.2 vCPU-hours."]}}